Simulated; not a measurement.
{"formula": "Zr5TaRu4", "space_group": "P4/mmm", "property": "optical response and colour of a metal", "method": {"name": "r²SCAN", "program": "dft", "known_error": "In our tests on 21 metals, its reflectance near 633 nm missed the measured one by 4 percentage points in the median, but by 19 to 28 in copper, TiN and AuAl₂, and in an earlier test by 38 in VN."}, "notes": ["The spectrum is that of independent particles, without local fields or spin–orbit coupling. The free electrons' damping isn't calculated, but taken as 0.1 eV. The transitions between bands are smeared by 0.1 eV, and their lifetimes, which would smooth peaks and dips, are left out.", "A reflectance is a flat surface's at normal incidence, and the colour is that of its mirror reflection in daylight. They and ε are means over polarisations. The film is free-standing and has that mean ε, and the sunlight is AM1.5G. The sphere is far smaller than the wavelength, and a value for a range is a mean over photon energy. The dip is the lowest clear local minimum from 390 to 750 nm, and its place is only rough.", "The lowest plasmon is taken as the first energy at which ε₁ rises through zero with an ε₂ under 2, or under 5 if that zero is sharp. The strongest peak of energy loss can lie far higher. Over 8 eV ε₁ often grazes zero, so the plasmon can be many eV wide, and another zero could have counted. Its energy hasn't been tested against measurement."], "structure": {"cell": {"a": 3.259, "c": 16.88}, "sites": [["Zr", "1a", 0, 0, 0], ["Zr", "2g", 0, 0, 0.194], ["Zr", "2g", 0, 0, 0.387], ["Ta", "1d", 0.5, 0.5, 0.5], ["Ru", "2h", 0.5, 0.5, 0.0966], ["Ru", "2h", 0.5, 0.5, 0.289]], "relaxed_in": "r²SCAN", "starting_structure": "a calculated one from the Alexandria database"}, "values": {"unscreened_plasma_energy_of_free_electrons_eV": 4.39, "least_unscreened_plasma_energy_over_polarisations_eV": 3.33, "polarisation_of_plasmon_and_onset": "across c", "lowest_plasmon_eV": 12.64, "interband_onset_eV": null, "reflectance_percent": {"450 nm": 49, "550 nm": 52, "633 nm": 55, "650 nm": 56}, "permittivity_at_633_nm": {"ε1": 2.0, "ε2": 24}, "dip_in_reflectance": {"wavelength_nm": 400, "reflectance_percent": 49}, "interband_ε2": {"0.5 eV": 52, "0.75 eV": 44, "1 eV": 34, "1.25 eV": 34, "1.5 eV": 27, "2 eV": 23, "3 eV": 18, "5 eV": 14}, "colour_CIELAB": {"L*": 78, "a*": 1, "b*": 3, "C*": 3}, "sunlight_absorbed_by_an_opaque_piece_percent": 42, "daylight_through_a_10_nm_film_percent": 21, "width_of_hyperbolic_range_eV": 0.0, "absorption_of_a_small_sphere_in_water_um2_per_um3": {"400 to 700 nm": 12, "700 to 1350 nm": 4.6}, "mean_interband_ε2_from_800_to_2500_nm": 37}, "ground_state": {"method": "r²SCAN", "program": "dft", "energy_above_hull_meV_per_atom": 39, "magnetic_order": "none"}, "notes_on_the_results": {"notes": ["The free electrons' plasma energy is 4.39 eV (4.8 across c and 3.3 along c). The plasmon is given for light polarised across c, where the crystal conducts best. That polarisation's ε₁ first rises through zero at 1.67 eV, but with an ε₂ of 25 that is too damped to count as a plasmon. The lowest zero that is sharp, or has little loss, is the plasmon at 12.64 eV.", "For light polarised across c, the ε₂ of the transitions between bands is already over 1 at 0.3 eV, the lowest energy that is looked at, so no onset is given. A clear window, in which it stays under 1 just above the plasmon, is looked for only where the plasmon lies under 5 eV.", "At 633 nm, depending on the polarisation, it reflects 54% across c and 58% along c, a contrast of 3 points by the unrounded values.", "The absorption of a small sphere of it in water has no strong, clear peak between 0.5 and 5 eV, but rises to 38 μm² per μm³ by 5 eV. The sphere's plasmon needs ε₁ near −3.5 and a small ε₂.", "From 0.79 eV to 1.66 eV, ε₁ is negative for one polarisation and positive for another, and that is the widest of several such stretches. But to count as hyperbolic it has to be larger in size than ε₂ in both, and no such range is 0.05 eV wide. Within that stretch it comes nearest at 1.40 eV, where ε is −4.5 + 30i across c and 7.0 + 29i along c."]}, "run_times": {"this_property": ["r²SCAN single point with independent-particle optics (10 atoms, 507 k-points, 173 bands, k·p interpolation between the k-points): 2.5 min on 4 vCPUs (AMD EPYC)."]}}